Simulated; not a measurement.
{"formula": "Sr8Mg", "space_group": "I4/mmm", "property": "magnetic moments under pressure", "method": {"name": "r²SCAN, from cells of slightly less and more volume with the shape and atoms relaxed, at 0 K", "program": "dft", "known_error": "In our tests of r²SCAN on three strongly magnetic metals, the net moment's fall with pressure was within 12% of the measured one in two of them, but three times too small in YFe₂, and in 29 crystals whose d ln m/d ln V was 1 or more, another meta-GGA found no magnetic order in half, and typically differed by a factor of two in the rest."}, "caution": "The crystal's structure or ground state is in some doubt; see the notes after the results.", "values": {"log_moment_slope_with_log_volume": 0.09, "hydrostatic_bulk_modulus_GPa": 12.9}, "structure": {"cell": {"a": 14.264, "c": 4.58}, "sites": [["Sr", "8h", 0.3475, 0.3475, 0], ["Sr", "8i", 0.3352, 0, 0], ["Mg", "2a", 0, 0, 0]], "relaxed_in": "r²SCAN", "starting_structure": "a calculated one from the Alexandria database"}, "ground_state": {"method": "r²SCAN", "program": "dft", "energy_above_hull_meV_per_atom": 37, "magnetic_order": "antiferromagnetic"}, "notes_on_the_results": {"notes": ["With 2% less and more volume (steps of 0.02 in ln V), and the shape and atoms relaxed, in the same magnetic order, the pressure changes by +0.27 and −0.25 GPa, which is a bulk modulus of 12.9 GPa. Each 1% of volume changes a by 0.38% and c by 0.24%.", "The integral of the spin density's size, which is 0.40 μB per atom, changes by −0.25% when squeezed and by +0.11% when stretched, so d ln m/d ln V is 0.09.", "The remaining notes are on the crystal's structure and ground state.", "Only some starts reach its moments, and DFT often gives such a metal moments that the real one lacks, so this one's may not be real."]}, "run_times": {"this_property": ["r²SCAN relaxation in a fixed cell, 7 runs (9 atoms, 192 k-points, spin-polarised): from 36 s (1 step) to 58 s (2 steps) on 16 vCPUs (AMD EPYC), summing to 5.6 min."]}}